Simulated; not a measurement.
{"formula": "MoCo2Ru", "space_group": "Pmm2", "property": "Mössbauer parameters", "of": {"nucleus": "99Ru"}, "method": {"name": "r²SCAN", "program": "dft", "known_error": "In our tests its isomer shifts missed 11 measured ones by 0.06 mm/s on average, of a range of 1.9."}, "notes": ["The parameters are for atoms at rest. Velocities are for the γ ray of 89.4 keV. The coupling is eQVzz, for the excited level's tabulated quadrupole moment Q of +231 mb (Stone, IAEA, INDC(NDS)-0833, 2021).", "The hyperfine field rests on the calculated magnetic order, leaves out its orbital and dipolar parts, which can be as large, and isn't given as a value. In our tests on two oxides, with parallel spins, it was 0.9 and 2.9 times the measured one.", "The isomer shift is against Ru metal, from the density at the nucleus by a straight line that is fitted to the measured shifts of 11 sites. Four of those are complex ions, which we calculated in salts of our own choice. We haven't compared this nucleus's calculated couplings with measured ones.", "The gradients are those of the magnetic state, whose order, uneven filling of the orbitals or slight distortion can give a site a gradient or an asymmetry that the structure's symmetry forbids.", "Where the asymmetry is near 1, the signs and Vzz's axis say little.", "The remaining notes are on the crystal's structure and ground state.", "r²SCAN puts the magnetic metals Cr, Fe and Co too low in energy beside many of their compounds, so one that has been made can seem unstable, most of all where that element is among its competing phases.", "r²SCAN can give a metal moments that are too large, or that the real one lacks, and can choose the wrong order."], "structure": {"cell": {"a": 2.678, "b": 4.192, "c": 4.465}, "sites": [["Mo", "1a", 0, 0, 0], ["Co", "1c", 0.5, 0, 0.4989], ["Co", "1d", 0.5, 0.5, 0.1673], ["Ru", "1b", 0, 0.5, 0.6463]], "relaxed_in": "r²SCAN", "starting_structure": "a calculated one from the Alexandria database"}, "values": {"sites": {"Ru": {"isomer_shift_mm_per_s": 0.01, "quadrupole_coupling_mm_per_s": 0.07, "Vzz_1e21_V_per_m2": 0.94, "asymmetry": 0.99, "contact_hyperfine_field_T": null}}}, "ground_state": {"method": "r²SCAN", "program": "dft", "energy_above_hull_meV_per_atom": 138, "magnetic_order": "antiferromagnetic"}, "notes_on_the_results": {"notes": ["At Ru the asymmetry is so near 1 that the quadrupole coupling and Vzz have no sign.", "At Ru the calculation gives a contact hyperfine field of zero.", "By Löwdin's projections, Ru's d orbitals hold 7.34 electrons, and dxy + dx²−y² − (dxz + dyz)/2 − dz² is −0.03, with z along the axis of Vzz. These counts move charge from anions to cations, so they compare only between sites with like neighbours, and to about 0.03 electron. A positive imbalance makes Vzz more positive, but uneven p orbitals, which aren't counted, often outweigh it."]}, "run_times": {"this_property": ["r²SCAN single point with electric field gradients, 2 runs (8 atoms, spin-polarised): 85 s (1,820 k-points) and 2.0 min (3,744 k-points) on 16 vCPUs (Intel Xeon).", "r²SCAN single point (8 atoms, 864 k-points, spin-polarised): 62 s on 16 vCPUs (Intel Xeon).", "Together these used 71 vCPU-minutes."]}}